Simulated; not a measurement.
{"formula": "La2HgI6", "space_group": "P-31m", "property": "band gap", "method": {"name": "HSE06, without phonons or spin–orbit coupling, but for the values that name the coupling", "program": "dft", "known_error": "In our tests on 150 semiconductors to which it gave 1 to 4 eV, HSE06 missed the measured gap by 0.3 eV on average, and was up to about 1 eV too narrow in ionic ones."}, "notes": ["HSE06's band edges were sought on its k-mesh, at points where the ground state's bands lie at or near their edges, and where its own levels pointed to a narrower gap. So a place that symmetry doesn't fix is usually taken from those bands, and is only rough.", "The change that spin–orbit coupling makes to the gap is from HSE06 made self-consistent with it.", "Coordinates of k are in the reciprocal axes of the conventional cell."], "caution": "The crystal's structure or ground state is in some doubt; see the notes after the results.", "values": {"band_gap_eV": 2.42, "gap_type": "indirect", "valence_top_at": "A", "conduction_bottom_at": "near k = (0.64, −0.31, 0.08)", "least_direct_gap_eV": 2.77, "least_direct_gap_at": "A", "band_gap_with_spin_orbit_eV": 2.41, "least_direct_gap_with_spin_orbit_eV": 2.73}, "structure": {"cell": {"a": 8.176, "c": 7.599}, "sites": [["La", "2c", "1/3", "2/3", 0], ["Hg", "1b", 0, 0, 0.5], ["I", "6k", 0.3786, 0, 0.2468]], "relaxed_in": "r²SCAN+rVV10", "starting_structure": "a calculated one from the Alexandria database"}, "ground_state": {"method": "r²SCAN+rVV10", "program": "dft", "energy_above_hull_meV_per_atom": 137, "band_gap_eV": 1.97, "band_gap_with_spin_orbit_eV": 1.93, "magnetic_order": "none"}, "notes_on_the_results": {"notes": ["The remaining notes are on the crystal's structure and ground state.", "The crystal's relaxation moved far from the starting structure.", "The crystal's strongest bonds, judged by their lengths, formed layers before its relaxation, and now form a three-dimensional network."]}, "run_times": {"this_property": ["HSE06 single point with band energies, 2 runs (9 atoms): 20 s (12 k-points, bands at 2 k-points) and 28 s (3×3×3 k-mesh, bands at 4 k-points) on 16 vCPUs (Intel Xeon).", "HSE06+SOC single point with band energies (9 atoms, 12 k-points, bands at 2 k-points): 1.8 min on 32 vCPUs (Intel Xeon).", "Together these used 70 vCPU-minutes."]}}